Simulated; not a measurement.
{"formula": "La5Sb2", "space_group": "C2/c", "property": "electric field gradients and quadrupole couplings", "method": {"name": "r²SCAN+rVV10", "program": "dft", "known_error": "In our tests on 74 crystals, none a known magnet or with a U, 83 quadrupole couplings lay typically 10% from the measured ones, but small ones can be far off, and in four salts with nearly degenerate d orbitals Fe's Mössbauer splittings were mostly 1.6 to 3 times too large."}, "notes": ["The gradients are for atoms at rest. Vzz is the tensor's principal value of largest size. A coupling is the size of eQVzz/h, for the isotope's tabulated quadrupole moment Q (Stone, IAEA, INDC(NDS)-0833, 2021). A site's number counts its element's sites in the structure's order.", "Spin–orbit coupling is left out, which can move the gradients at and beside Sb. In our tests it moved some heavy elements' by next to nothing, and Bi's in Bi₂Se₃ by over half.", "The gradients are those of the magnetic state, whose order, uneven filling of the orbitals or slight distortion can give a site a gradient or an asymmetry that the structure's symmetry forbids. Where it makes a site's atoms differ, the largest is given. An NQR line leaves out the hyperfine field of that order, which would split it.", "The remaining notes are on the crystal's structure and ground state.", "r²SCAN+rVV10 can give a metal moments that are too large, or that the real one lacks, and can choose the wrong order."], "caution": "Some of these results are doubtful; see the notes after them.", "structure": {"cell": {"a": 17.149, "b": 6.521, "c": 8.681, "beta": 96.09}, "sites": [["La", "4e", 0, 0.158, 0.25], ["La", "8f", 0.0898, 0.3605, 0.9324], ["La", "8f", 0.2323, 0.0721, 0.3275], ["Sb", "8f", 0.1039, 0.1666, 0.5828]], "relaxed_in": "r²SCAN+rVV10", "starting_structure": "a calculated one from the Alexandria database"}, "values": {"sites": {"La1": {"Vzz_1e21_V_per_m2": -8.83, "asymmetry": 0.55, "isotope": "139La", "quadrupole_coupling_size_MHz": 44.0, "highest_NQR_line_MHz": 9.13}, "La2": {"Vzz_1e21_V_per_m2": -8.91, "asymmetry": 0.22, "isotope": "139La", "quadrupole_coupling_size_MHz": 44.4, "highest_NQR_line_MHz": 9.47}, "La3": {"Vzz_1e21_V_per_m2": 12.8, "asymmetry": 0.47, "isotope": "139La", "quadrupole_coupling_size_MHz": 63.7, "highest_NQR_line_MHz": 13.3}, "Sb": {"Vzz_1e21_V_per_m2": 7.19, "asymmetry": 0.61, "Vzz_axis": "at 79° to its shortest bond (to La)", "isotope": "121Sb", "quadrupole_coupling_size_MHz": 94.4, "highest_NQR_line_MHz": 26.6}}}, "ground_state": {"method": "r²SCAN+rVV10", "program": "dft", "energy_above_hull_meV_per_atom": 88, "magnetic_order": "antiferromagnetic", "kind_of_order_is_decided_in_this_method": false}, "notes_on_the_results": {"notes": ["By Löwdin's projections, Sb's p orbital along the axis of Vzz holds 1.23 electrons, and the two across it 1.25 each on average. These counts move charge from anions to cations, so they compare only between sites with like neighbours, and to about 0.03 electron. In our tests an imbalance of under 0.2 electron followed the gradient poorly.", "At La1, La2 and La3, a coarser mesh of k-points may change the gradient by up to a quarter, or by 0.04 × 10²¹ V/m² where it is small.", "The remaining notes are on the crystal's structure and ground state.", "The magnetic order is undecided, since the lowest states are too close to rank with confidence."]}, "run_times": {"this_property": ["r²SCAN+rVV10 single point with electric field gradients, 2 runs (28 atoms, spin-polarised): 4.5 min (60 k-points) and 4.6 min (120 k-points) on 16 vCPUs (Intel Xeon).", "r²SCAN+rVV10 single point (28 atoms, 120 k-points, spin-polarised): 7.0 min on 16 vCPUs (Intel Xeon).", "Together these used 4.3 vCPU-hours."]}}